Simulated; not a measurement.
{"formula": "Ba3IrO6", "space_group": "Fm-3m", "property": "band gap and magnetic moments under pressure", "method": {"name": "r²SCAN, from cells of slightly less and more volume with the shape and atoms relaxed, at 0 K", "program": "dft", "known_error": "In our tests of r²SCAN on nine mostly stiff crystals without moments, the gap's dE/d ln V was on average 1.0 eV from the measured one and its dE/dP 7 meV per GPa, though a soft crystal's error per GPa can be many times that, and those tests say nothing of a magnet's slopes."}, "notes": ["The slopes leave out spin–orbit coupling, which can change them.", "The remaining notes are on the crystal's structure and ground state.", "The magnetic orders were compared without spin–orbit coupling, which is strong on Ir, and can change which is lowest.", "r²SCAN can choose the wrong magnetic order, or give one to a crystal that really has none."], "caution": "Some of these results are doubtful; see the notes after them.", "values": {"gap_slope_with_pressure_meV_per_GPa": -7.7, "gap_slope_with_log_volume_eV": 0.81, "least_direct_gap_slope_with_log_volume_eV": 0.75, "log_moment_slope_with_log_volume": 0.11, "hydrostatic_bulk_modulus_GPa": 104}, "structure": {"cell": {"a": 8.804}, "sites": [["Ba", "4a", 0, 0, 0], ["Ba", "8c", 0.25, 0.25, 0.25], ["Ir", "4b", 0.5, 0.5, 0.5], ["O", "24e", 0.282, 0, 0]], "relaxed_in": "r²SCAN", "starting_structure": "a calculated one from the Open Quantum Materials Database"}, "ground_state": {"method": "r²SCAN", "program": "dft", "energy_above_hull_meV_per_atom": 47, "band_gap_eV": 0.65, "band_gap_with_spin_orbit_eV": 0.67, "magnetic_order": "antiferromagnetic"}, "notes_on_the_results": {"notes": ["With 2% less and more volume (steps of 0.02 in ln V), and the shape and atoms relaxed, in the same magnetic order, the pressure changes by +2.19 and −1.98 GPa, which is a bulk modulus of 104 GPa.", "The r²SCAN gap changes by −17 meV when squeezed and by +16 meV when stretched, so dE/d ln V is 0.81 eV and dE/dP is −7.7 meV per GPa.", "The least direct gap changes by −16 meV when squeezed and by +14 meV when stretched, so its dE/d ln V is 0.75 eV and its dE/dP is −7.2 meV per GPa.", "The integral of the spin density's size, which is 0.30 μB per atom, changes by −0.22% when squeezed and by +0.21% when stretched, so d ln m/d ln V is 0.11.", "A small strain leads to a lower energy, so the structure may be unstable, and these results are for it with its symmetry kept.", "A slope of under 1 eV in the volume is within the method's error, so even its sign is unsure.", "The remaining notes are on the crystal's structure and ground state.", "The crystal lies 47 meV per atom above another structure of this formula, one from OQMD in space group C2/m.", "Without a U, the gap in r²SCAN of a compound with moments on an open d shell can be several times too narrow."]}, "run_times": {"this_property": ["r²SCAN relaxation in a fixed cell, 5 runs (20 atoms, 108 k-points, spin-polarised): from 12 s (2 steps) to 18 s (3 steps) on 16 vCPUs (AMD EPYC), summing to 77 s.", "r²SCAN single point with band energies, 3 runs (20 atoms, 108 k-points, bands at 16 k-points, spin-polarised): 14 to 15 s each on 16 vCPUs (AMD EPYC), summing to 44 s.", "Together these used 32 vCPU-minutes."]}}